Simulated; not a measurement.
{"formula": "La4CuSn8", "space_group": "Pmm2", "property": "plasma frequency and Fermi velocity", "method": {"name": "r²SCAN", "program": "The DFT code and BoltzTraP2 26.3.1", "known_error": "In our tests on 28 metals, its plasma frequencies missed the measured ones by 13% in the median and were mostly too high, most of all in the magnets Fe and FeSn, at 1.7 and 2.6 times the measured."}, "notes": ["BoltzTraP2 interpolated the bands from 693 irreducible k-points. The sums over the Fermi surface are at 300 K, without spin–orbit coupling. The plasma frequency is Drude's, unscreened. All electrons are taken to have one mean free path λ, which isn't calculated. Correlations that make electrons heavier are left out."], "structure": {"cell": {"a": 4.447, "b": 4.544, "c": 18.325}, "sites": [["La", "1a", 0, 0, 0], ["La", "1b", 0, 0.5, 0.4953], ["La", "1c", 0.5, 0, 0.209], ["La", "1d", 0.5, 0.5, 0.7063], ["Cu", "1a", 0, 0, 0.7827], ["Sn", "1a", 0, 0, 0.3558], ["Sn", "1a", 0, 0, 0.6435], ["Sn", "1b", 0, 0.5, 0.1584], ["Sn", "1b", 0, 0.5, 0.8605], ["Sn", "1c", 0.5, 0, 0.5436], ["Sn", "1c", 0.5, 0, 0.8598], ["Sn", "1d", 0.5, 0.5, 0.0562], ["Sn", "1d", 0.5, 0.5, 0.3487]], "relaxed_in": "r²SCAN", "starting_structure": "a calculated one from the Alexandria database"}, "values": {"plasma_frequency_eV": 3.53, "rms_fermi_velocity_1e5_m_per_s": 5.54, "resistivity_times_mean_free_path_1e-16_ohm_m2": 24.6, "lowest_plasma_frequency_eV": 1.58, "highest_plasma_frequency_eV": 4.47, "resistivity_times_mean_free_path_along_best_axis_1e-16_ohm_m2": 15.8, "resistivity_times_mean_free_path_along_worst_axis_1e-16_ohm_m2": 83.2}, "ground_state": {"method": "r²SCAN", "program": "dft", "energy_above_hull_meV_per_atom": 15, "magnetic_order": "none"}, "notes_on_the_results": {"notes": ["The plasma frequency is 4.47 eV along a, 3.86 along b and 1.58 along c, with a root mean square of 3.53. On their own k-mesh, these sums have 0.44 states per eV and atom at the Fermi level.", "The resistivity times λ is 15.8 × 10⁻¹⁶ Ω m² along a, 21.5 along b and 83.2 along c, with a harmonic mean of 24.6."]}, "run_times": {"this_property": ["r²SCAN single point with band energies, 7 runs (13 atoms, 140 k-points): from 20 s (bands at 52 k-points) to 82 s (bands at 693 k-points) on 16 vCPUs (AMD EPYC), summing to 7.0 min.", "BoltzTraP2, band interpolation and Boltzmann transport, 4 runs (13 atoms, 7 bands): from 3 s (52 irreducible k-points) to 5 s (693 irreducible k-points) on 4 vCPUs (Intel Xeon), summing to 15 s.", "Together these used 1.9 vCPU-hours."]}}